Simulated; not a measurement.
{"material": "Pt5AgSi", "structure_type": "space group P4/mmm", "space_group": "P4/mmm (123)", "method": "Plane-wave PAW DFT, on a perfect, fully ordered crystal. r²SCAN, PBEsol and RPBE each relaxed it at 0 K within its space group, and searched its primitive cell for a lower electronic or magnetic state. Each keeps its own lattice. The main method is r²SCAN, whose lattice and moments any further method takes, with no such search. Spin–orbit coupling is left out unless it's named. Each film or square line is a flawless single crystal at 295 K, with the bulk's bands, and with walls that are assumed to scatter every electron diffusely. Grain boundaries, liners, surface states and confinement are left out, so the narrowest widths only show that model's limit. It's solved in the relaxation-time approximation, in which each state takes the transport time of the nearest patch of the Fermi surface in the bulk's full Boltzmann solution for scattering by phonons. A mean is over 192 evenly spread orientations, as for long grains in series.", "lab_check": "This model passed its lab check on elemental metals' films. With diffuse faces the main method differed from 16 measured rises in resistivity of thin single-crystal films, of 6 elemental metals and nearly all from one laboratory, by 39% on average (12 too low), where our limit for passing is 50%, and gave about half of the one magnet's. It differed from 12 less certain values by a factor of 1.5 on average. An earlier study of this model missed a stricter limit on more films. Lines are unchecked. No compound has a firm check.", "conventional_cell_by_method": {"r²SCAN": {"a_A": 3.9267, "c_A": 7.0984}, "PBEsol": {"a_A": 3.9126, "c_A": 7.0244}, "RPBE": {"a_A": 3.9879, "c_A": 7.1805}}, "primitive_cell_in_r²SCAN": {"vectors_A": [[3.9267, 0.0, 0.0], [0.0, 3.9267, 0.0], [0.0, 0.0, 7.0984]], "fractional_sites": [["Pt", 0.0, 0.0, 0.0], ["Pt", 0.0, 0.5, 0.2959], ["Pt", 0.5, 0.0, 0.2959], ["Pt", 0.0, 0.5, 0.7041], ["Pt", 0.5, 0.0, 0.7041], ["Ag", 0.5, 0.5, 0.0], ["Si", 0.0, 0.0, 0.5]]}, "largest_difference_from_a_fuller_solution_on_the_Cartesian_axes_at_5_to_20_nm_percent": {"r²SCAN": 0.6, "PBEsol": 0.7, "RPBE": 0.6, "r²SCAN with spin–orbit coupling": 0.8}, "widths_nm": [2, 3, 4, 5, 7, 10, 15, 20, 30, 50], "mean_resistivity_uohm_cm": {"r²SCAN": {"bulk": 13.3, "film": [33.5, 27.4, 24.2, 22.1, 19.7, 17.8, 16.3, 15.5, 14.7, 14.1], "line": [56.0, 42.2, 35.1, 30.8, 25.9, 22.1, 19.1, 17.6, 16.1, 14.9]}, "PBEsol": {"bulk": 12.7, "film": [32.1, 26.3, 23.1, 21.2, 18.8, 17.0, 15.5, 14.8, 14.1, 13.5], "line": [53.8, 40.5, 33.7, 29.5, 24.8, 21.1, 18.2, 16.8, 15.4, 14.3]}, "RPBE": {"bulk": 15.2, "film": [36.3, 29.9, 26.5, 24.4, 21.8, 19.9, 18.3, 17.5, 16.7, 16.1], "line": [59.4, 45.1, 37.8, 33.3, 28.2, 24.3, 21.2, 19.6, 18.1, 16.9]}, "r²SCAN with spin–orbit coupling": {"bulk": 18.4, "film": [46.7, 38.2, 33.6, 30.8, 27.3, 24.7, 22.5, 21.4, 20.4, 19.5], "line": [78.6, 59.1, 49.1, 43.0, 36.0, 30.7, 26.5, 24.4, 22.3, 20.7]}}, "least_and_most_of_the_orientations_tried_in_r²SCAN_uohm_cm": {"film": {"5 nm": [19.2, 24.1], "10 nm": [15.9, 19.4], "20 nm": [14.1, 17.2]}, "line": {"5 nm": [26.0, 32.6], "10 nm": [19.3, 23.2], "20 nm": [15.8, 19.1]}}, "by_top_face_in_r²SCAN_uohm_cm": {"(001), with the current along [100]": {"film": {"5 nm": 19.3, "10 nm": 16.0, "20 nm": 14.1}, "line": {"5 nm": 31.8, "10 nm": 22.2, "20 nm": 17.2}}, "(001), with the current at right angles to [100]": {"film": {"5 nm": 19.3, "10 nm": 16.0, "20 nm": 14.1}, "line": {"5 nm": 31.8, "10 nm": 22.2, "20 nm": 17.2}}, "(100), with the current along [010]": {"film": {"5 nm": 23.2, "10 nm": 18.3, "20 nm": 15.4}, "line": {"5 nm": 31.8, "10 nm": 22.2, "20 nm": 17.2}}, "(100), with the current at right angles to [010]": {"film": {"5 nm": 22.4, "10 nm": 18.9, "20 nm": 17.0}, "line": {"5 nm": 30.8, "10 nm": 22.9, "20 nm": 18.9}}, "(110), with the current along [1-10]": {"film": {"5 nm": 19.9, "10 nm": 16.2, "20 nm": 14.3}, "line": {"5 nm": 26.0, "10 nm": 19.3, "20 nm": 15.8}}, "(110), with the current at right angles to [1-10]": {"film": {"5 nm": 23.9, "10 nm": 19.4, "20 nm": 17.2}, "line": {"5 nm": 31.1, "10 nm": 23.2, "20 nm": 19.1}}, "(101), with the current along [010]": {"film": {"5 nm": 24.1, "10 nm": 18.4, "20 nm": 15.4}, "line": {"5 nm": 32.1, "10 nm": 22.5, "20 nm": 17.4}}, "(101), with the current at right angles to [010]": {"film": {"5 nm": 23.9, "10 nm": 19.1, "20 nm": 16.7}, "line": {"5 nm": 30.7, "10 nm": 22.8, "20 nm": 18.6}}, "(111), with the current along [1-10]": {"film": {"5 nm": 19.5, "10 nm": 16.1, "20 nm": 14.2}, "line": {"5 nm": 26.1, "10 nm": 19.4, "20 nm": 15.9}}, "(111), with the current at right angles to [1-10]": {"film": {"5 nm": 22.9, "10 nm": 19.0, "20 nm": 16.8}, "line": {"5 nm": 31.3, "10 nm": 23.1, "20 nm": 18.8}}}, "mean_resistivity_of_a_10_nm_line": {"range_across_methods_as_percent_of_their_mean": 39.0, "over_copper's_in_the_same_functional": {"r²SCAN": 2.72, "PBEsol": 2.63, "RPBE": 2.79, "r²SCAN with spin–orbit coupling": 3.78}}, "mean_resistivity_of_a_5_nm_line": {"range_across_methods_as_percent_of_their_mean": 39.0, "over_copper's_in_the_same_functional": {"r²SCAN": 2.12, "PBEsol": 2.06, "RPBE": 2.16, "r²SCAN with spin–orbit coupling": 2.97}}, "run_times": ["r²SCAN relaxation of the crystal, with a search for lower electronic states, in the DFT code (7 atoms): 74 s on 32 vCPUs (AMD EPYC).", "PBEsol relaxation of the crystal, with a search for lower electronic states, in the DFT code (7 atoms): 121 s on 32 vCPUs (Intel Xeon).", "RPBE relaxation of the crystal, with a search for lower electronic states, in the DFT code (7 atoms): 36 s on 32 vCPUs (AMD EPYC).", "r²SCAN phonons and phonon-limited resistivity, in the DFT code (7 atoms): 1,467 s on 32 vCPUs (AMD EPYC).", "PBEsol phonons and phonon-limited resistivity, in the DFT code (7 atoms): 1,284 s on 32 vCPUs (AMD EPYC 9755).", "RPBE phonons and phonon-limited resistivity, in the DFT code (7 atoms): 1,376 s on 32 vCPUs (AMD EPYC 9755).", "r²SCAN with spin–orbit coupling phonons and phonon-limited resistivity, in the DFT code (7 atoms): 23,032 s on 32 vCPUs (Intel Xeon)."]}